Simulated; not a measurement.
{"formula": "Ti2W2Mn", "space_group": "I4/mmm", "property": "magnetic ground state among collinear orders", "method": {"name": "r²SCAN", "program": "dft", "known_error": "On metals of V to Ni other than oxides and halides in our tests, it told rightly whether a magnet has a net moment or is an antiferromagnet in 82 of 96, made strong magnets' net moments 14% too large on average, and gave moments to 13 of 22 that have no magnetic order. Its competing phases and elements may have used any of our builds. Put on one zero, their energies agreed within 0.13 meV per atom in nine of ten, but about one magnetic run in fifty ended in another state."}, "notes": ["The moments are spins alone, and a site's is that within a sphere whose radius is about 0.4 of its atom's shortest bond.", "The values with spin–orbit coupling rest on a further run, with no atom moved and the spins started along c. All the others leave it out.", "Moments that are too large can reverse the polarisation's sign, as they do in iron.", "In our tests r²SCAN made most magnetic metals' net moments too large, a few by over half. A weak moment can be several times too large, and even a large one may not be real."], "caution": "Some of these results are doubtful; see the notes after them.", "values": {"magnetic_order": "ferromagnetic", "kind_of_order_is_decided_in_this_method": true, "net_moment_μB_per_formula_unit": 1.8, "magnetisation_T": 0.27, "site_moments_μB": {"Ti": -0.48, "W": 0.04, "Mn": 3.03}, "spin_polarisation_at_fermi_level_percent": -47, "with_spin_orbit": {"sizes_of_spin_moments_μB": {"Ti": 0.48, "Mn": 3.04}, "net_spin_moment_μB_per_formula_unit": 1.81}, "without_it_on_the_same_k_points": {"sizes_of_spin_moments_μB": {"Ti": 0.47, "Mn": 3.06}, "net_spin_moment_μB_per_formula_unit": 1.86}, "list_of_orders": [{"order": "parallel spins", "energy_meV_per_magnetic_atom": 0}, {"order": "spins opposed in none of the Mn–Mn pairs at 3.15 Å and all at 8.12 Å", "energy_meV_per_magnetic_atom": 6.7}, {"order": "spins opposed in 1/4 of the Mn–Mn pairs at 3.15 Å and 1/4 at 8.12 Å", "energy_meV_per_magnetic_atom": 66}, {"order": "spins opposed in half of the Mn–Mn pairs at 3.15 Å and half at 8.12 Å", "energy_meV_per_magnetic_atom": 96}, {"order": "spins opposed in all of the Mn–Mn pairs at 3.15 Å and half at 8.12 Å", "energy_meV_per_magnetic_atom": 181}]}, "structure": {"cell": {"a": 3.15, "c": 15.643}, "sites": [["Ti", "4e", 0, 0, 0.4018], ["W", "4e", 0, 0, 0.2017], ["Mn", "2a", 0, 0, 0]], "relaxed_in": "r²SCAN", "starting_structure": "a calculated one from the Alexandria database"}, "ground_state": {"method": "r²SCAN", "program": "dft", "energy_above_hull_meV_per_atom": 39}, "notes_on_the_results": {"notes": ["By their coarse meshes of k-points, the list's energies can be several meV off.", "The polarisation is averaged over about 0.1 eV, and is negative since it favours the minority spin.", "The opposed moments on Ti are too small to count in the order's name, and over 0.5 μB they would make it ferrimagnetic.", "This is the lowest state found from seven collinear starts. The list's distances and energies, per Mn, are from rougher runs with fewer k-points, on the structure relaxed from parallel spins. With the two compared states relaxed and with the full k-points, the best other state lies 13.2 meV per Mn higher. The list leaves out further states, from +112 up."]}}